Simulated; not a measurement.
{"formula": "YScGa4", "space_group": "F-43m", "property": "plasma frequency and Fermi velocity", "method": {"name": "r²SCAN", "program": "The DFT code and BoltzTraP2 26.3.1", "known_error": "In our tests on 28 metals, its plasma frequencies missed the measured ones by 13% in the median and were mostly too high, most of all in the magnets Fe and FeSn, at 1.7 and 2.6 times the measured."}, "notes": ["BoltzTraP2 interpolated the bands from 72 irreducible k-points. The sums over the Fermi surface are at 300 K, without spin–orbit coupling. The plasma frequency is Drude's, unscreened. All electrons are taken to have one mean free path λ, which isn't calculated. Correlations that make electrons heavier are left out."], "values": {"plasma_frequency_eV": 4.14, "rms_fermi_velocity_1e5_m_per_s": 6.03, "resistivity_times_mean_free_path_1e-16_ohm_m2": 18.3}, "structure": {"cell": {"a": 7.607}, "sites": [["Y", "4a", 0, 0, 0], ["Sc", "4c", 0.25, 0.25, 0.25], ["Ga", "16e", 0.6247, 0.6247, 0.6247]], "relaxed_in": "r²SCAN", "starting_structure": "a calculated one from the Alexandria database"}, "ground_state": {"method": "r²SCAN", "program": "dft", "energy_above_hull_meV_per_atom": 118, "magnetic_order": "none"}, "notes_on_the_results": {"notes": ["On their own k-mesh, these sums have 0.33 states per eV and atom at the Fermi level."]}, "run_times": {"this_property": ["r²SCAN single point with band energies, 3 runs (6 atoms, 432 k-points): from 10 s (bands at 35 k-points) to 46 s (bands at 320 k-points) on 4 vCPUs (Intel Xeon), summing to 72 s.", "BoltzTraP2, band interpolation and Boltzmann transport, 2 runs (6 atoms, 4 bands): 6 s (35 irreducible k-points) and 6 s (72 irreducible k-points) on 4 vCPUs (AMD EPYC).", "Together these used 5.6 vCPU-minutes."]}}